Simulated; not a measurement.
{"material": "amorphous SiO₂/largely crystalline HfO₂ with an oxide layer of 75% Lu and 25% V", "family": "dipole layers between amorphous silica and largely crystalline hafnia", "design": {"dopant": "Lu", "codopant": "V", "share": 25}, "added_cations_1e14_per_cm2": {"Lu": 5.44, "V": 1.81}, "method": "Learned potentials made this structure. NEP89 quenched the two films, and PET-MAD relaxed them, and then, with every mass set to 25 u, melted the middle of the stack at 5000 K, held it at 3200 K for 4.5 ps, cooled it to 1400 K in 9 ps and then to 100 K, and relaxed it. r²SCAN at 500 eV (PAW, Γ point, dipole correction) then relaxed it for up to 12 steps, towards 0.12 eV/Å. Atoms tagged 0 stayed where the potentials put them, and those tagged 2 moved as one body. The undoped stacks' and crystalline oxides' values were calculated beforehand in the DFT code, with the same PAW files. A threshold shift is the vacuum step of a blank, which is the same stack with a layer of HfO₂, less this stack's.", "check_against_measurements": "This method missed its check: for six elements, differences between mean shifts were 0.32 V off, where 0.25 was allowed and predicting no change gives 0.44. That supports a large change's direction, and not its size. The other quantities are unchecked. No measured shift was compared for Lu. No measured shift was compared for V.", "limits": "There is no silicon channel, gate metal or fixed charge, and the layer was put at the interface by hand. The potentials have no explicit long-range electrostatics. PET-MAD's energies favour large dipoles more than r²SCAN's do, so it probably exaggerates differences between layers. The slab's free faces can set its gap. The melt's height is fixed by an assumed volume for each oxide, which the added thickness mostly repeats.", "note": "This is one small glass. Its step scatters from glass to glass by 0.6 to 1.2 V, depending on the layer, so only the mean of many is a prediction. A state's shares are as the DFT code divides it among the atoms, and another division would give other shares.", "zero_of_the_shifts": "The blank only adds HfO₂ to HfO₂, which should shift nothing, yet its vacuum step lies 0.26 ± 0.05 V from that of the stack with no layer, for an unknown cause. So the zero of these shifts is unsure by about that much, and those from the blank were mostly more negative than the measured ones. This layer's mean shift is negative from the blank and positive from the stack with no layer, so the calculation doesn't show which way it moves a threshold.", "threshold_shift_of_all_cells_V": {"mean": -0.107, "standard_error": 0.081, "cells": 127, "mean_from_the_stack_with_no_layer": 0.166}, "r2SCAN": {"vacuum_step_hafnia_less_silica_eV": -1.127, "slab_gap_eV": 2.25, "highest_filled_state_shares": {"O": 0.95, "Si": 0.0, "Hf": 0.04, "Lu": 0.0, "V": 0.0}, "lowest_empty_state_shares": {"O": 0.29, "Si": 0.0, "Hf": 0.02, "Lu": 0.01, "V": 0.68}, "threshold_shift_V": -0.872, "largest_force_left_eV_per_angstrom": 0.284, "dopants": {"Lu": {"effective_coordination_number": 5.32, "oxygen_bond_angstrom": 2.214, "share_of_its_oxygens_on_Si": 0.48, "share_of_its_oxygens_on_Hf": 0.48}, "V": {"effective_coordination_number": 4.07, "oxygen_bond_angstrom": 1.745, "share_of_its_oxygens_on_Si": 0.0, "share_of_its_oxygens_on_Hf": 0.78}}, "Si_O_Si_bridges": 43, "oxygens_on_one_Si": 10, "O_O_bonds": 0}, "HSE06_on_that_structure": {"vacuum_step_hafnia_less_silica_eV": -1.212, "slab_gap_eV": 3.405}, "structure_from_the_learned_potentials": {"cell_angstrom": [10.5, 10.5, 29.0], "elements": "O O O O Si O O Si O O O Si O O Si O O Si O O O O O O O O O O Si O Si O Si O O Si O Si O O O O Si O Si O O Si O O Si Si Si O O Si O O O O O Si Si O Si Si O Si Si Si O O O O O O O O O O O Hf Hf O Hf Hf O O O O O O O O O O O O O Hf O Hf O Hf O O O Hf O O O O Hf O O O O O Hf O Hf O Hf Hf Hf Hf Hf Hf Hf Hf O O O Hf Hf O O Hf O O O Hf O Hf O O O Lu Lu Lu Lu O O V O O O Lu O V Lu O O O O O", "tags": "1011110101001111001100110100100110001000100101010101011100000001010010011121111122212121112221212222221212111222111122121121111121221222222211121111111111111111111111", "positions_angstrom": [[0.997, 1.665, 9.936], [8.316, 8.392, 5.288], [3.886, 3.85, 12.103], [0.717, 10.392, 12.012], [1.036, 1.393, 11.543], [8.86, 4.49, 11.913], [6.318, 6.711, 5.109], [3.009, 2.89, 13.114], [1.421, 1.264, 5.363], [5.978, 1.008, 10.204], [6.534, 1.057, 5.788], [5.37, 5.598, 5.801], [4.409, 9.387, 10.013], [4.05, 5.354, 9.726], [9.814, 7.497, 13.674], [0.021, 2.653, 11.972], [9.181, 1.003, 5.429], [1.27, 0.757, 8.66], [6.262, 0.182, 12.671], [8.268, 1.68, 11.236], [0.269, 9.429, 5.564], [5.67, 9.144, 5.596], [0.731, 8.288, 13.584], [3.144, 7.533, 8.733], [2.613, 5.385, 7.404], [7.243, 6.695, 11.485], [7.86, 4.992, 7.965], [8.038, 2.604, 7.146], [3.615, 5.346, 11.352], [3.978, 0.631, 5.564], [2.709, 4.539, 6.02], [9.232, 6.188, 9.843], [2.889, 8.765, 9.774], [3.137, 3.019, 6.317], [5.168, 0.045, 7.861], [8.206, 8.943, 8.188], [1.68, 9.763, 9.259], [0.126, 0.5, 5.946], [1.202, 4.577, 5.427], [2.591, 0.856, 7.733], [8.679, 0.643, 16.099], [9.595, 8.329, 7.609], [6.825, 8.054, 5.87], [4.656, 6.17, 12.312], [2.78, 1.459, 6.232], [2.027, 5.504, 11.574], [8.992, 4.563, 5.626], [8.656, 6.088, 11.345], [10.44, 6.802, 5.635], [6.364, 2.821, 12.308], [10.389, 5.257, 6.108], [1.709, 9.148, 12.563], [3.793, 6.082, 8.244], [9.914, 6.041, 14.519], [9.37, 3.55, 9.632], [6.656, 1.383, 11.659], [3.939, 5.173, 5.132], [8.042, 10.459, 7.622], [7.034, 8.044, 7.499], [0.086, 0.824, 7.559], [4.993, 6.322, 7.201], [9.786, 8.22, 5.994], [7.77, 4.099, 6.616], [7.215, 9.275, 9.538], [9.235, 4.966, 8.835], [5.734, 10.134, 9.373], [6.305, 4.276, 5.957], [5.329, 0.082, 6.238], [9.12, 3.023, 11.141], [7.97, 1.132, 6.511], [10.423, 5.112, 7.743], [2.277, 8.344, 11.239], [4.83, 3.715, 20.264], [9.906, 3.77, 20.269], [5.828, 7.177, 23.837], [9.967, 7.232, 20.211], [6.249, 0.838, 15.735], [1.987, 7.045, 19.892], [8.754, 3.501, 16.208], [3.642, 0.436, 16.288], [8.591, 1.926, 22.074], [1.871, 8.923, 23.463], [4.457, 0.174, 22.364], [7.484, 9.021, 18.05], [9.704, 3.676, 22.364], [6.014, 5.345, 19.697], [5.869, 5.42, 21.881], [4.139, 2.292, 14.142], [10.034, 8.874, 18.244], [4.713, 7.094, 20.229], [8.27, 7.172, 23.889], [3.018, 0.174, 23.888], [3.342, 5.424, 22.075], [2.479, 1.719, 12.148], [0.577, 7.176, 23.835], [4.706, 0.12, 20.182], [5.828, 3.673, 23.838], [0.62, 8.922, 21.878], [3.018, 3.673, 23.891], [1.87, 5.423, 23.463], [8.269, 0.173, 23.887], [7.123, 8.922, 23.464], [4.799, 1.784, 18.196], [1.871, 1.921, 23.463], [2.307, 8.909, 18.245], [0.619, 5.424, 21.877], [10.103, 0.136, 20.253], [3.488, 7.308, 18.598], [7.232, 0.307, 19.909], [3.341, 1.925, 22.075], [8.593, 8.923, 22.074], [8.59, 5.425, 22.073], [0.836, 8.949, 19.717], [7.424, 2.05, 17.918], [10.055, 2.09, 18.325], [4.836, 8.852, 18.244], [8.269, 3.675, 23.891], [5.869, 1.916, 21.881], [4.591, 2.18, 16.216], [0.618, 1.915, 21.879], [8.215, 5.476, 15.728], [7.519, 5.342, 17.817], [7.121, 1.922, 23.465], [6.212, 9.01, 19.741], [3.616, 0.014, 18.303], [0.802, 5.398, 19.813], [0.877, 2.102, 19.812], [8.817, 3.756, 18.465], [4.456, 3.675, 22.367], [6.003, 1.996, 19.8], [3.018, 7.173, 23.889], [5.869, 8.921, 21.881], [2.031, 0.544, 19.424], [9.707, 0.174, 22.362], [7.121, 5.423, 23.465], [3.341, 8.924, 22.074], [0.578, 3.676, 23.833], [4.456, 7.176, 22.364], [5.828, 0.175, 23.837], [0.577, 0.174, 23.835], [8.472, 7.305, 16.408], [8.712, 7.244, 18.451], [7.204, 7.124, 19.81], [9.707, 7.174, 22.362], [10.012, 5.464, 18.239], [2.976, 9.644, 13.371], [2.461, 6.271, 17.087], [0.566, 4.861, 12.873], [4.711, 10.393, 14.131], [7.53, 9.183, 15.743], [6.204, 7.422, 13.111], [7.284, 3.678, 19.809], [8.464, 8.314, 13.935], [3.664, 5.148, 16.659], [6.288, 3.283, 15.584], [3.196, 3.529, 16.805], [5.763, 8.689, 14.762], [8.864, 0.223, 18.492], [1.893, 3.782, 19.535], [7.612, 1.997, 16.202], [5.586, 4.204, 13.587], [4.285, 5.33, 15.145], [4.768, 5.649, 18.009], [6.957, 5.748, 14.265], [1.866, 3.657, 13.898], [9.849, 6.803, 12.173]]}, "structure_after_r2SCAN": {"cell_angstrom": [10.5, 10.5, 29.0], "elements": "O O O O Si O O Si O O O Si O O Si O O Si O O O O O O O O O O Si O Si O Si O O Si O Si O O O O Si O Si O O Si O O Si Si Si O O Si O O O O O Si Si O Si Si O Si Si Si O O O O O O O O O O O Hf Hf O Hf Hf O O O O O O O O O O O O O Hf O Hf O Hf O O O Hf O O O O Hf O O O O O Hf O Hf O Hf Hf Hf Hf Hf Hf Hf Hf O O O Hf Hf O O Hf O O O Hf O Hf O O O Lu Lu Lu Lu O O V O O O Lu O V Lu O O O O O", "tags": "1011110101001111001100110100100110001000100101010101011100000001010010011121111122212121112221212222221212111222111122121121111121221222222211121111111111111111111111", "positions_angstrom": [[1.14, 1.759, 9.893], [8.316, 8.392, 5.288], [4.161, 4.28, 12.072], [1.068, 10.636, 12.026], [1.352, 1.618, 11.505], [9.107, 4.555, 11.994], [6.318, 6.711, 5.109], [3.356, 3.213, 13.02], [1.421, 1.264, 5.363], [6.197, 1.107, 10.057], [6.534, 1.057, 5.788], [5.37, 5.598, 5.801], [4.474, 9.492, 10.011], [4.092, 5.452, 9.719], [9.974, 7.773, 13.465], [0.277, 2.8, 11.967], [9.181, 1.003, 5.429], [1.27, 0.757, 8.66], [6.415, 0.324, 12.504], [8.528, 1.693, 11.316], [0.269, 9.429, 5.564], [5.67, 9.144, 5.596], [0.93, 8.471, 13.462], [3.194, 7.589, 8.704], [2.613, 5.385, 7.404], [7.239, 6.367, 11.623], [7.86, 4.992, 7.965], [8.038, 2.604, 7.146], [3.71, 5.713, 11.329], [3.978, 0.631, 5.564], [2.709, 4.539, 6.02], [9.182, 6.206, 9.818], [2.963, 8.834, 9.729], [3.137, 3.019, 6.317], [5.168, 0.045, 7.861], [8.206, 8.943, 8.188], [1.687, 9.775, 9.252], [0.126, 0.5, 5.946], [1.202, 4.577, 5.427], [2.591, 0.856, 7.733], [9.343, 1.13, 15.709], [9.595, 8.329, 7.609], [6.825, 8.054, 5.87], [4.735, 6.699, 12.121], [2.78, 1.459, 6.232], [2.123, 5.733, 11.599], [8.992, 4.563, 5.626], [8.749, 6.089, 11.359], [10.44, 6.802, 5.635], [6.579, 3.035, 12.001], [10.389, 5.257, 6.108], [1.968, 9.326, 12.526], [3.793, 6.082, 8.244], [10.065, 6.353, 14.339], [9.42, 3.587, 9.67], [6.853, 1.534, 11.514], [3.939, 5.173, 5.132], [8.042, 10.459, 7.622], [7.034, 8.044, 7.499], [0.086, 0.824, 7.559], [4.993, 6.322, 7.201], [9.786, 8.22, 5.994], [7.77, 4.099, 6.616], [7.247, 9.254, 9.56], [9.235, 4.966, 8.835], [5.807, 10.199, 9.348], [6.305, 4.276, 5.957], [5.329, 0.082, 6.238], [9.322, 3.079, 11.2], [7.97, 1.132, 6.511], [10.423, 5.112, 7.743], [2.429, 8.459, 11.224], [5.606, 4.29, 19.867], [10.694, 4.371, 19.895], [6.637, 7.782, 23.463], [10.753, 7.852, 19.837], [6.89, 1.419, 15.41], [2.769, 7.65, 19.589], [9.38, 3.987, 15.79], [4.29, 1.033, 16.04], [9.4, 2.53, 21.701], [2.68, 9.527, 23.09], [5.266, 0.779, 21.99], [8.231, 9.668, 17.691], [10.513, 4.28, 21.99], [6.759, 5.877, 19.308], [6.678, 6.025, 21.507], [4.557, 2.613, 13.935], [10.798, 9.448, 17.84], [5.504, 7.678, 19.836], [9.079, 7.776, 23.516], [3.827, 0.778, 23.514], [4.151, 6.029, 21.702], [2.814, 2.066, 11.994], [1.386, 7.78, 23.462], [5.501, 0.704, 19.836], [6.637, 4.278, 23.465], [1.429, 9.526, 21.504], [3.828, 4.278, 23.517], [2.679, 6.028, 23.089], [9.078, 0.778, 23.514], [7.932, 9.527, 23.091], [5.627, 2.317, 17.823], [2.68, 2.526, 23.09], [3.068, 9.504, 17.93], [1.428, 6.029, 21.503], [10.888, 0.723, 19.87], [4.227, 7.88, 18.248], [8.029, 0.87, 19.586], [4.15, 2.53, 21.701], [9.402, 9.528, 21.7], [9.399, 6.029, 21.7], [1.591, 9.535, 19.36], [8.182, 2.584, 17.572], [10.824, 2.686, 17.949], [5.594, 9.431, 17.881], [9.078, 4.28, 23.517], [6.678, 2.52, 21.508], [5.29, 2.802, 15.876], [1.427, 2.519, 21.506], [8.345, 5.842, 15.516], [7.998, 5.632, 17.538], [7.93, 2.526, 23.092], [6.982, 9.579, 19.373], [4.384, 0.611, 18.019], [1.542, 6.03, 19.41], [1.659, 2.734, 19.441], [9.543, 4.292, 18.148], [5.265, 4.279, 21.994], [6.82, 2.551, 19.437], [3.828, 7.778, 23.515], [6.678, 9.526, 21.507], [2.82, 1.178, 19.11], [10.516, 0.779, 21.988], [7.93, 6.028, 23.092], [4.15, 9.528, 21.7], [1.387, 4.28, 23.459], [5.265, 7.78, 21.991], [6.638, 0.779, 23.463], [1.386, 0.778, 23.462], [8.776, 7.723, 16.145], [9.48, 7.888, 18.036], [7.988, 7.699, 19.37], [10.516, 7.779, 21.988], [10.61, 6.06, 17.897], [3.247, 9.788, 13.339], [2.967, 6.699, 16.966], [0.756, 5.019, 12.951], [4.886, 10.762, 14.067], [7.909, 9.661, 15.466], [6.406, 8.006, 12.863], [8.095, 4.196, 19.568], [8.692, 8.727, 13.62], [4.146, 5.544, 16.478], [6.961, 3.897, 15.17], [3.817, 3.925, 16.799], [6.056, 9.113, 14.654], [9.632, 0.811, 18.116], [2.655, 4.424, 19.221], [8.327, 2.486, 15.841], [6.074, 4.777, 13.098], [4.668, 5.474, 14.902], [5.407, 6.191, 17.608], [7.073, 6.422, 14.175], [2.166, 3.848, 13.858], [9.89, 7.034, 11.996]]}, "run_times": ["melt and quench of 2 cells with the learned potential PET-MAD, 64 runs (166 atoms): 2,154 to 5,784 s each on 4 vCPUs (AMD EPYC, Intel Xeon).", "r²SCAN relaxation, 128 runs (166 atoms): 105 to 1,331 s each on 16 vCPUs (AMD EPYC, Intel Xeon).", "HSE06 single point, 4 runs (166 atoms): 448 to 877 s each on 16 vCPUs (AMD EPYC, Intel Xeon)."]}